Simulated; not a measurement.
{"formula": "BeS", "space_group": "P4_2/mnm", "property": "orbital make-up of the electronic states", "method": {"name": "r²SCAN, with Löwdin's projections of the states", "program": "our DFT code", "known_error": "In our tests on 61 crystals, our DFT code and VASP agreed within 0.05 eV on a centre and 1 point on a share nine times in ten, but another choice of orbitals often changes a share by 10 to 60% of itself, and typically moves a centre by 0.1 eV, or by 0.3 for an early metal's d and 0.7 for a metal's p."}, "notes": ["Our DFT code projects the states on free atoms' orbitals, made orthogonal by Löwdin's method, and our own script averages over energy, so counts and shares are approximate.", "A shell's centre is the mean energy of the middle 80% of its filled states, over all its element's atoms, and its marks are the means around their 10% and 90% points. Its count includes its share of the bonds, so a formally empty shell has one too.", "Energies are from the valence-band top, and states are counted down to −17 eV. A shell may have gaps between its marks, so its centre is a mean and needn't be a level. Weight in a distant band can pull a mark far out, and the centre too.", "The shares of the highest filled and the lowest empty state are means over any states that are degenerate with them. Those within 0.3 eV can differ, since a flatter band nearby can outweigh that state.", "The remaining notes are on the crystal's structure and ground state.", "The gap in r²SCAN is typically 20 to 30% too narrow, by our tests."], "caution": "Some of these results are doubtful; see the notes after them.", "values": {"filled_shells": {"S 3p": {"electrons_per_atom": 4.5, "centre_eV": -2.71, "lower_mark_eV": -5.0, "upper_mark_eV": -0.9}}, "shares_within_0.3_eV_of_the_valence_band_top_percent": {"S 3p": 92, "the rest": 8}, "shares_within_0.3_eV_of_the_conduction_band_bottom_percent": {"S 3p": 4, "the rest": 96}, "shares_of_the_highest_filled_state_percent": {"S 3p": 93, "the rest": 7}, "shares_of_the_lowest_empty_state_percent": {"S 3p": 3, "the rest": 97}}, "structure": {"cell": {"a": 5.907, "c": 3.46}, "sites": [["Be", "4f", 0.1689, 0.1689, 0], ["S", "4g", 0.1913, 0.8087, 0]], "relaxed_in": "r²SCAN", "starting_structure": "a calculated one from the Alexandria database"}, "ground_state": {"method": "r²SCAN", "program": "our DFT code", "energy_above_hull_meV_per_atom": 59, "magnetic_order": "none"}, "notes_on_the_results": {"notes": ["The rest of the states lies in shells that aren't named, such as most elements' outer s, or in no orbital, as between the atoms. At the conduction-band bottom it is so large that the named shells are a poor description.", "The remaining notes are on the crystal's structure and ground state.", "The crystal lies 59 meV per atom above another structure of this formula, a measured one (COD 9008836) in space group F-43m."]}, "run_times": {"this_property": ["Our DFT code, r²SCAN single point with density of states (8 atoms, 175 k-points, 1,600-point k-mesh for the density of states): 5 s on 16 vCPUs (AMD EPYC)."]}}